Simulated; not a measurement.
{"material": "Sr₀.₅Pb₀.₅TiO₃/AgTaO₃ on AgTaO₃(001)", "family": "junctions of perovskite oxides", "design": {"substrate": "AgTaO3", "face": "001", "first": "Sr0.5Pb0.5TiO3", "second": "AgTaO3"}, "junction": "Sr₀.₅Pb₀.₅TiO₃/AgTaO₃ on AgTaO₃(001)", "structure": "perovskite", "substrate": "AgTaO₃", "face": "(001)", "method": {"program": "dft", "version": "0.2.0 for most permittivities and relaxations of superlattices", "settings": "PAW at 520 eV. Each layer is relaxed in r²SCAN as a strained bulk crystal. Its band edges are those of a dielectric-dependent hybrid, which is PBE0 with its share of exact exchange set once to the inverse of the layer's electronic permittivity in r²SCAN. r²SCAN adds the shifts from a finer k-mesh and from spin–orbit coupling. The potentials at the atoms of an r²SCAN superlattice line up the two layers, whose middles are held while the interfaces relax, and the barriers are the mean of its two interfaces'."}, "check_against_measurements": {"summary": "The barrier for holes was compared with five measured junctions (Schafranek et al., 2011; Treske et al., 2015; Baniecki et al., 2017; Kim et al., 2019; Hoffmann et al., 2026), which are too few for a verdict. Two of the five are photoemission values that their authors think 0.3 and 0.4 eV too small, and two more junctions were left out since laboratories disagree. Its mean error was 0.58 eV in a value, more than the measured values' mean size of 0.34 eV, and 0.43 eV in a change between two junctions, which beats predicting no change (0.73 eV) only through one of the five. Two barriers calculated as 1.1 eV were measured as 0.16 and 0.30 eV, and one calculated as −0.54 eV as 0.15 eV. HSE06, which hadn't been chosen beforehand, did better on the same five, with 0.37 eV in a value and 0.16 eV in a change. The barrier for electrons did worse than predicting no change, with a mean error of 1.2 eV on six junctions, whose values were derived from valence offsets and gaps, or from tunnelling fits that their authors call underestimates (Kim et al., 2017 and 2019; Cho et al., 2021). Alloys and the gaps are unchecked.", "properties": {"barrier for holes": {"bar": "missed, with too few cases, an error in a change of 0.43 eV, against a bar of 0.35 and 0.73 for predicting no change, and an error in a value of 0.58 eV, against a bar of 0.17", "least_change_taken_as_resolved": "0.75 eV"}}, "failed": {"barrier for electrons": "an error in a change of 0.83 eV, against a bar of 0.13 and 0.27 for predicting no change"}}, "warnings": "An alloy is one small ordered cell, the interfaces are undoped, and the atoms don't vibrate. Whether a layer could be grown, or would relax its strain, separate or take another structure, is untested. Each bulk layer keeps a centre of inversion, so a ferroelectric is calculated unpolarised. The superlattice's free planes can polarise. In five junctions with a titanate, barring their moves in the plane changed the r²SCAN line-up by up to 0.05 eV. Relaxed in the DFT code's r²SCAN, eleven alloys' lattice constants lay from 0.1% below to 0.8% above the interpolated ones, so an alloy's strains can be out by that much. Two B cations in equal amounts are in rock-salt order, whose gap may be far from a random alloy's. The layers share an AO plane at one interface and a BO₂ plane at the other, and the barriers are the mean of the two. Those planes leave no charge even where the cations' valences differ, so any electron gas is left out.", "definitions": "The barrier for electrons is the second layer's conduction edge less the first's, and that for holes is the first's valence edge less the second's. Of the four methods, the last is the result, and the only one that the check against measurements speaks of. The substrate only sets the lattice in the plane. Strain is positive under tension, against a lattice that in an alloy is interpolated linearly between calculated ones.", "barriers_from_the_first_layer_into_the_second_eV": {"r²SCAN": {"electrons": 0.227, "holes": 0.265}, "HSE06": {"electrons": 0.111, "holes": 0.676}, "dielectric-dependent hybrid": {"electrons": 0.218, "holes": 0.61}, "that hybrid with spin–orbit coupling": {"electrons": 0.224, "holes": 0.531}}, "calculated_alignment": "straddling (type I)", "layers": [{"material": "Sr₀.₅Pb₀.₅TiO₃", "is_an_ordered_model_of_an_alloy": true, "strains_along_the_cell_vectors_in_the_plane_percent": [0.18, 0.18], "principal_strains_in_the_plane_percent": [0.18, 0.18], "strain_along_the_growth_percent": -0.13, "mean_bonds_A": {"Ti–O": 1.964}, "mean_B_O_B_angles_degrees": {"in the plane": 174.9, "across the plane": 173.1}, "electronic_permittivity_r2scan": 6.53, "share_of_exact_exchange": 0.153, "orbitals_of_the_edges_r2scan": {"valence": {"O 2p": 0.738, "Pb 6s": 0.26}, "conduction": {"Ti 3d": 0.995}}, "gap_eV": {"r²SCAN": 1.822, "HSE06": 2.632, "dielectric-dependent hybrid": 2.603, "that hybrid with spin–orbit coupling": 2.569}, "structure_before_relaxing_A": {"symbols": ["O", "O", "O", "O", "O", "O", "O", "O", "O", "O", "O", "O", "Ti", "Ti", "Ti", "Ti", "Sr", "Pb", "Sr", "Pb"], "cell": [[5.554, 0.0, 0.0], [0.0, 5.554, 0.0], [0.0, 0.0, 7.831527]], "positions": [[1.24965, 1.52735, -0.195798], [4.02665, 1.24965, 0.195798], [1.52735, 4.30435, -0.195798], [4.30435, 4.02665, 0.195798], [0.277686, 0.0, 1.957882], [2.499314, 2.777, 1.957882], [1.24965, 1.52735, 4.111562], [4.02665, 1.24965, 3.719966], [1.52735, 4.30435, 4.111562], [4.30435, 4.02665, 3.719966], [-0.277686, 0.0, 5.873646], [3.054686, 2.777, 5.873646], [0.0, 0.0, 0.0], [2.777, 2.777, 0.0], [0.0, 0.0, 3.915764], [2.777, 2.777, 3.915764], [2.777, 0.0, 1.957882], [0.0, 2.777, 1.957882], [2.777, 0.0, 5.873646], [0.0, 2.777, 5.873646]]}, "structure_after_relaxing_A": {"symbols": ["O", "O", "O", "O", "O", "O", "O", "O", "O", "O", "O", "O", "Ti", "Ti", "Ti", "Ti", "Sr", "Pb", "Sr", "Pb"], "cell": [[5.554, 0.0, 0.0], [0.0, 5.554, 0.0], [0.0, 0.0, 7.829797]], "positions": [[1.402032, 1.37508, 7.738852], [4.148258, 1.37144, 0.076583], [1.405742, 4.18256, 7.753214], [4.151968, 4.17892, 0.090945], [0.118406, 0.009677, 1.957449], [2.660905, 2.766657, 1.957449], [1.402032, 1.37508, 4.005843], [4.148258, 1.37144, 3.838315], [1.405742, 4.18256, 3.991481], [4.151968, 4.17892, 3.823954], [5.435594, -0.009677, 5.872347], [2.893095, 2.787343, 5.872347], [-0.0, 0.0, 0.0], [2.777, 2.777, 0.0], [-0.0, 0.0, 3.914898], [2.777, 2.777, 3.914898], [2.775223, 0.000437, 1.957449], [-0.007227, 2.776309, 1.957449], [2.778777, -0.000437, 5.872347], [0.007227, 2.777691, 5.872347]]}}, {"material": "AgTaO₃", "is_an_ordered_model_of_an_alloy": false, "strains_along_the_cell_vectors_in_the_plane_percent": [0.0, 0.0], "principal_strains_in_the_plane_percent": [0.0, 0.0], "strain_along_the_growth_percent": 0.07, "mean_bonds_A": {"Ta–O": 1.99}, "mean_B_O_B_angles_degrees": {"in the plane": 161.3, "across the plane": 162.3}, "electronic_permittivity_r2scan": 5.93, "share_of_exact_exchange": 0.169, "orbitals_of_the_edges_r2scan": {"valence": {"O 2p": 0.436, "Ag 4d": 0.559}, "conduction": {"Ta 5d": 1.0}}, "gap_eV": {"r²SCAN": 2.314, "HSE06": 3.42, "dielectric-dependent hybrid": 3.431, "that hybrid with spin–orbit coupling": 3.324}, "structure_before_relaxing_A": {"symbols": ["O", "O", "O", "O", "O", "O", "O", "O", "O", "O", "O", "O", "Ta", "Ta", "Ta", "Ta", "Ag", "Ag", "Ag", "Ag"], "cell": [[5.554, 0.0, 0.0], [0.0, 5.554, 0.0], [0.0, 0.0, 7.854]], "positions": [[1.24965, 1.52735, -0.196364], [4.02665, 1.24965, 0.196364], [1.52735, 4.30435, -0.196364], [4.30435, 4.02665, 0.196364], [0.277681, 0.0, 1.9635], [2.499319, 2.777, 1.9635], [1.52735, 1.24965, 4.123364], [4.30435, 1.52735, 3.730636], [1.24965, 4.02665, 4.123364], [4.02665, 4.30435, 3.730636], [-0.277681, 0.0, 5.8905], [3.054681, 2.777, 5.8905], [0.0, 0.0, 0.0], [2.777, 2.777, 0.0], [0.0, 0.0, 3.927], [2.777, 2.777, 3.927], [2.777, 0.0, 1.9635], [0.0, 2.777, 1.9635], [2.777, 0.0, 5.8905], [0.0, 2.777, 5.8905]]}, "structure_after_relaxing_A": {"symbols": ["O", "O", "O", "O", "O", "O", "O", "O", "O", "O", "O", "O", "Ta", "Ta", "Ta", "Ta", "Ag", "Ag", "Ag", "Ag"], "cell": [[5.554, 0.0, 0.0], [0.0, 5.554, 0.0], [0.0, 0.131086, 7.859649]], "positions": [[1.218605, 1.688135, 7.64296], [3.995605, 1.219952, 0.21669], [1.558395, 4.465135, 7.64296], [4.335395, 3.996952, 0.21669], [0.306145, 0.032772, 1.964912], [2.470855, 2.809772, 1.964912], [1.558395, 1.285495, 4.146514], [4.335395, 1.622592, 3.713135], [1.218605, 4.062495, 4.146514], [3.995605, 4.399592, 3.713135], [5.247855, 0.098315, 5.894737], [3.083145, 2.875315, 5.894737], [0.0, -0.0, 0.0], [2.777, 2.777, -0.0], [0.0, 0.065543, 3.929825], [2.777, 2.842543, 3.929825], [2.769594, 0.032772, 1.964912], [0.007406, 2.809772, 1.964912], [2.784406, 0.098315, 5.894737], [-0.007406, 2.875315, 5.894737]]}}], "superlattice": {"thicknesses_A": {"AgTaO₃": 21.6, "Sr₀.₅Pb₀.₅TiO₃": 25.4}, "atoms_held": [1, 3, 6, 8, 11, 14, 17, 20, 23, 26, 29, 31, 34, 36, 39, 42, 45, 48, 51, 53, 56, 59, 63, 66, 70, 73, 76, 79, 82, 85, 89, 92, 95, 98, 102, 105, 108, 111, 115, 118], "structure_before_relaxing_A": {"symbols": ["O", "O", "O", "O", "O", "O", "O", "O", "O", "O", "O", "O", "O", "O", "O", "O", "O", "O", "O", "O", "O", "O", "O", "O", "O", "O", "O", "O", "O", "O", "O", "O", "O", "Ta", "Ta", "Ta", "Ta", "Ta", "Ta", "Ta", "Ta", "Ta", "Ta", "Ta", "Ag", "Ag", "Ag", "Ag", "Ag", "Ag", "Ag", "Ag", "Ag", "Ag", "Ag", "O", "O", "O", "O", "O", "O", "O", "O", "O", "O", "O", "O", "O", "O", "O", "O", "O", "O", "O", "O", "O", "O", "O", "O", "O", "O", "O", "O", "O", "O", "O", "O", "O", "O", "O", "O", "O", "O", "O", "Ti", "Ti", "Ti", "Ti", "Ti", "Ti", "Ti", "Ti", "Ti", "Ti", "Ti", "Ti", "Ti", "Sr", "Sr", "Sr", "Pb", "Pb", "Pb", "Sr", "Sr", "Sr", "Sr", "Pb", "Pb", "Pb"], "cell": [[5.554, 0.0, 0.0], [0.0, 5.554, 0.0], [0.0, 0.360487, 47.060875]], "positions": [[1.218605, 1.917535, 46.844186], [1.218605, 1.688135, 7.64296], [1.218605, 1.819221, 15.502609], [3.995605, 1.351038, 8.076339], [3.995605, 1.482124, 15.935988], [1.558395, 4.694535, 46.844186], [1.558395, 4.465135, 7.64296], [1.558395, 4.596221, 15.502609], [4.335395, 4.128038, 8.076339], [4.335395, 4.259124, 15.935988], [0.306145, 0.032772, 1.964912], [0.306145, 0.163858, 9.824561], [0.306145, 0.294944, 17.68421], [2.470855, 2.809772, 1.964912], [2.470855, 2.940858, 9.824561], [2.470855, 3.071944, 17.68421], [1.558395, 1.285495, 4.146514], [1.558395, 1.416581, 12.006163], [1.558395, 1.547667, 19.865812], [4.335395, 1.622592, 3.713135], [4.335395, 1.753678, 11.572784], [4.335395, 1.884764, 19.432433], [1.218605, 4.062495, 4.146514], [1.218605, 4.193581, 12.006163], [1.218605, 4.324667, 19.865812], [3.995605, 4.399592, 3.713135], [3.995605, 4.530678, 11.572784], [3.995605, 4.661764, 19.432433], [5.247855, 0.098315, 5.894737], [5.247855, 0.229401, 13.754386], [3.083145, 2.875315, 5.894737], [3.083145, 3.006401, 13.754386], [3.083145, 3.137487, 21.614035], [0.0, -0.0, -0.0], [0.0, 0.131086, 7.859649], [0.0, 0.262172, 15.719298], [2.777, 2.908086, 7.859649], [2.777, 3.039172, 15.719298], [0.0, 0.065543, 3.929825], [0.0, 0.196629, 11.789474], [0.0, 0.327715, 19.649123], [2.777, 2.842543, 3.929825], [2.777, 2.973629, 11.789474], [2.777, 3.104715, 19.649123], [2.769594, 0.032772, 1.964912], [2.769594, 0.163858, 9.824561], [2.769594, 0.294944, 17.68421], [0.007406, 2.809772, 1.964912], [0.007406, 2.940858, 9.824561], [0.007406, 3.071944, 17.68421], [2.784406, 0.098315, 5.894737], [2.784406, 0.229401, 13.754386], [5.546594, 2.875315, 5.894737], [5.546594, 3.006401, 13.754386], [5.546594, 3.137487, 21.614035], [1.402032, 1.735567, 23.480539], [1.402032, 1.735567, 31.310336], [1.402032, 1.735567, 39.140133], [4.148258, 1.731927, 23.648067], [4.148258, 1.731927, 31.477864], [4.148258, 1.731927, 39.307661], [4.148258, 1.37144, 0.076583], [1.405742, 4.543046, 23.494901], [1.405742, 4.543046, 31.324698], [1.405742, 4.543046, 39.154495], [4.151968, 4.539406, 23.662429], [4.151968, 4.539406, 31.492226], [4.151968, 4.539406, 39.322023], [4.151968, 4.17892, 0.090945], [0.118406, 0.370164, 25.528933], [0.118406, 0.370164, 33.35873], [0.118406, 0.370164, 41.188527], [2.660905, 3.127144, 25.528933], [2.660905, 3.127144, 33.35873], [2.660905, 3.127144, 41.188527], [1.402032, 1.735567, 27.577327], [1.402032, 1.735567, 35.407124], [1.402032, 1.735567, 43.236921], [4.148258, 1.731927, 27.409799], [4.148258, 1.731927, 35.239596], [4.148258, 1.731927, 43.069393], [1.405742, 4.543046, 27.562965], [1.405742, 4.543046, 35.392762], [1.405742, 4.543046, 43.222559], [4.151968, 4.539406, 27.395438], [4.151968, 4.539406, 35.225235], [4.151968, 4.539406, 43.055032], [5.435594, 0.35081, 21.614034], [5.435594, 0.35081, 29.443831], [5.435594, 0.35081, 37.273628], [5.435594, 0.35081, 45.103425], [2.893095, 3.14783, 29.443831], [2.893095, 3.14783, 37.273628], [2.893095, 3.14783, 45.103425], [0.0, 0.360487, 23.571484], [0.0, 0.360487, 31.401281], [0.0, 0.360487, 39.231078], [2.777, 3.137486, 23.571484], [2.777, 3.137486, 31.401281], [2.777, 3.137487, 39.231078], [2.777, 2.777, 0.0], [0.0, 0.360487, 27.486382], [0.0, 0.360487, 35.316179], [0.0, 0.360487, 43.145976], [2.777, 3.137486, 27.486382], [2.777, 3.137487, 35.316179], [2.777, 3.137486, 43.145976], [2.775223, 0.360924, 25.528933], [2.775223, 0.360924, 33.35873], [2.775223, 0.360924, 41.188527], [5.546773, 3.136796, 25.528933], [5.546773, 3.136796, 33.35873], [5.546773, 3.136796, 41.188527], [2.778777, 0.360049, 21.614034], [2.778777, 0.360049, 29.443831], [2.778777, 0.360049, 37.273628], [2.778777, 0.360049, 45.103425], [0.007227, 3.138178, 29.443831], [0.007227, 3.138178, 37.273628], [0.007227, 3.138178, 45.103425]]}, "structure_after_relaxing_A": {"symbols": ["O", "O", "O", "O", "O", "O", "O", "O", "O", "O", "O", "O", "O", "O", "O", "O", "O", "O", "O", "O", "O", "O", "O", "O", "O", "O", "O", "O", "O", "O", "O", "O", "O", "Ta", "Ta", "Ta", "Ta", "Ta", "Ta", "Ta", "Ta", "Ta", "Ta", "Ta", "Ag", "Ag", "Ag", "Ag", "Ag", "Ag", "Ag", "Ag", "Ag", "Ag", "Ag", "O", "O", "O", "O", "O", "O", "O", "O", "O", "O", "O", "O", "O", "O", "O", "O", "O", "O", "O", "O", "O", "O", "O", "O", "O", "O", "O", "O", "O", "O", "O", "O", "O", "O", "O", "O", "O", "O", "O", "Ti", "Ti", "Ti", "Ti", "Ti", "Ti", "Ti", "Ti", "Ti", "Ti", "Ti", "Ti", "Ti", "Sr", "Sr", "Sr", "Pb", "Pb", "Pb", "Sr", "Sr", "Sr", "Sr", "Pb", "Pb", "Pb"], "cell": [[5.554, 0.0, 0.0], [0.0, 5.554, 0.0], [0.0, 0.360487, 47.060875]], "positions": [[1.493606, 1.700978, 46.85247], [1.218605, 1.688135, 7.64296], [1.207668, 1.83873, 15.533188], [3.995605, 1.351038, 8.076339], [3.985088, 1.475032, 15.942883], [1.323017, 4.4851, 46.854752], [1.558395, 4.465135, 7.64296], [1.567903, 4.608387, 15.48434], [4.335395, 4.128038, 8.076339], [4.35109, 4.253199, 15.913808], [0.298778, 0.009023, 1.991728], [0.306145, 0.163858, 9.824561], [0.283839, 0.256942, 17.681983], [2.494958, 2.776371, 1.963701], [2.470855, 2.940858, 9.824561], [2.493093, 3.154623, 17.679874], [1.573185, 1.272163, 4.148754], [1.558395, 1.416581, 12.006163], [1.62031, 1.528856, 19.792001], [4.35348, 1.635006, 3.718119], [4.335395, 1.753678, 11.572784], [4.376913, 1.937955, 19.443797], [1.202619, 4.049522, 4.141225], [1.218605, 4.193581, 12.006163], [1.230737, 4.348598, 19.918734], [3.985351, 4.416757, 3.710251], [3.995605, 4.530678, 11.572784], [3.944606, 4.757792, 19.551431], [5.237062, 0.089568, 5.902996], [5.247855, 0.229401, 13.754386], [3.080038, 2.872166, 5.894352], [3.083145, 3.006401, 13.754386], [3.015391, 3.104058, 21.592662], [0.009902, -0.047099, 0.073629], [0.0, 0.131086, 7.859649], [0.031735, 0.254746, 15.711821], [2.777, 2.908086, 7.859649], [2.808753, 3.031838, 15.723816], [0.015129, 0.125791, 3.965692], [0.0, 0.196629, 11.789474], [0.015013, 0.301224, 19.657409], [2.778728, 2.906313, 3.908734], [2.777, 2.973629, 11.789474], [2.799339, 3.075947, 19.655554], [2.810624, 0.094678, 1.917182], [2.769594, 0.163858, 9.824561], [2.775191, 0.2855, 17.664024], [-0.001465, 2.838635, 1.908039], [0.007406, 2.940858, 9.824561], [0.03141, 3.077871, 17.688444], [2.779795, 0.111828, 5.89934], [2.784406, 0.229401, 13.754386], [5.538492, 2.885599, 5.895798], [5.546594, 3.006401, 13.754386], [5.564799, 3.068911, 21.795451], [1.394056, 1.777225, 23.488697], [1.402032, 1.735567, 31.310336], [1.357279, 1.813732, 39.135372], [4.103515, 1.720191, 23.732296], [4.148258, 1.731927, 31.477864], [4.113695, 1.739743, 39.317438], [4.276643, 1.55383, 0.120277], [1.415719, 4.590906, 23.468534], [1.405742, 4.543046, 31.324698], [1.436704, 4.622119, 39.14781], [4.142476, 4.572285, 23.669096], [4.151968, 4.539406, 31.492226], [4.171947, 4.557071, 39.315415], [4.039453, 4.330568, 0.107665], [0.139533, 0.426119, 25.528193], [0.118406, 0.370164, 33.35873], [0.133366, 0.453593, 41.190841], [2.644887, 3.17625, 25.530455], [2.660905, 3.127144, 33.35873], [2.640547, 3.165024, 41.183858], [1.393325, 1.782389, 27.574959], [1.402032, 1.735567, 35.407124], [1.399626, 1.784345, 43.249661], [4.144047, 1.766745, 27.386884], [4.148258, 1.731927, 35.239596], [4.150812, 1.779678, 43.032627], [1.420542, 4.59239, 27.585632], [1.405742, 4.543046, 35.392762], [1.40962, 4.599738, 43.239775], [4.147135, 4.579361, 27.419822], [4.151968, 4.539406, 35.225235], [4.142775, 4.596374, 43.046737], [5.374827, 0.452475, 21.597317], [5.43277, 0.42492, 29.443246], [5.435594, 0.35081, 37.273628], [5.378384, 0.453516, 45.10652], [2.895339, 3.141342, 29.446745], [2.893095, 3.14783, 37.273628], [2.949609, 3.168079, 45.100508], [-0.005866, 0.221062, 23.579529], [0.0, 0.360487, 31.401281], [0.005021, 0.268523, 39.215619], [2.779805, 3.020325, 23.597209], [2.777, 3.137486, 31.401281], [2.780708, 3.07071, 39.245714], [2.766046, 2.722501, 0.065293], [0.002161, 0.233506, 27.492057], [0.0, 0.360487, 35.316179], [-0.004846, 0.247941, 43.123221], [2.777214, 3.051871, 27.489977], [2.777, 3.137487, 35.316179], [2.783243, 3.05843, 43.174064], [2.770457, 0.26811, 25.547716], [2.775223, 0.360924, 33.35873], [2.776401, 0.290041, 41.183017], [5.554629, 2.927821, 25.499925], [5.546773, 3.136796, 33.35873], [5.568987, 2.961025, 41.174815], [2.785299, 0.284623, 21.742783], [2.782458, 0.316071, 29.454179], [2.778777, 0.360049, 37.273628], [2.779094, 0.28814, 45.079257], [0.006054, 3.014877, 29.444305], [0.007227, 3.138178, 37.273628], [-0.006899, 3.002592, 45.069521]]}}, "run_times": ["r²SCAN relaxation of a strained layer in the DFT code, 4 runs (20 atoms): 20 to 149 s each on 16 vCPUs (AMD EPYC, Intel Xeon).", "r²SCAN bands and permittivity of a strained layer in the DFT code, 2 runs (20 atoms): 118 to 134 s each on 16 vCPUs (Intel Xeon).", "r²SCAN, HSE06, dielectric-dependent hybrid and spin–orbit levels of a strained layer in the DFT code, 2 runs (20 atoms): 158 to 569 s each on 16 vCPUs (AMD EPYC, Intel Xeon).", "r²SCAN relaxation of the superlattice (120 atoms): 652 s on 16 vCPUs (Intel Xeon)."]}